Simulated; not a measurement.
{"formula": "Ni8Ir", "space_group": "I4/mmm", "property": "electric field gradients and quadrupole couplings", "method": {"name": "r²SCAN", "program": "our DFT code", "known_error": "These runs use our DFT code's usual PAW data, as the ground state did."}, "notes": ["The gradients are for atoms at rest. Vzz is the tensor's principal value of largest size. A coupling is the size of eQVzz/h, for the isotope's tabulated quadrupole moment Q (Stone, IAEA, INDC(NDS)-0833, 2021). A site's number counts its element's sites in the structure's order.", "Spin–orbit coupling is left out, which can move the gradients at and beside Ir. In our tests it moved some heavy elements' by next to nothing, and Bi's in Bi₂Se₃ by over half.", "The gradients are those of the magnetic state, whose order, uneven filling of the orbitals or slight distortion can give a site a gradient or an asymmetry that the structure's symmetry forbids. Where it makes a site's atoms differ, the largest is given. An NQR line leaves out the hyperfine field of that order, which would split it.", "The remaining notes are on the crystal's structure and ground state.", "The magnetic orders were compared without spin–orbit coupling, which is strong on Ir, and can change which is lowest.", "r²SCAN can give a metal moments that are too large, or that the real one lacks, and can choose the wrong order."], "caution": "Some of these results are doubtful; see the notes after them.", "values": {"sites": {"Ni1": {"Vzz_1e21_V_per_m2": 2.02, "asymmetry": 0.08, "isotope": "61Ni", "quadrupole_coupling_size_MHz": 7.91, "highest_NQR_line_MHz": 3.96}, "Ni2": {"Vzz_1e21_V_per_m2": -1.34, "asymmetry": 0.82, "isotope": "61Ni", "quadrupole_coupling_size_MHz": 5.26, "highest_NQR_line_MHz": 2.91}, "Ir": {"Vzz_1e21_V_per_m2": -0.67, "asymmetry": 0.0, "Vzz_axis": "along c", "isotope": "191Ir", "quadrupole_coupling_size_MHz": 13.1, "highest_NQR_line_MHz": 6.57}}}, "structure": {"cell": {"a": 7.481, "c": 3.551}, "sites": [["Ni", "8h", 0.3318, 0.3318, 0], ["Ni", "8i", 0.3359, 0, 0], ["Ir", "2a", 0, 0, 0]], "relaxed_in": "r²SCAN", "starting_structure": "a calculated one from the Alexandria database"}, "ground_state": {"method": "r²SCAN", "program": "our DFT code", "energy_above_hull_meV_per_atom": 10, "magnetic_order": "ferromagnetic"}, "notes_on_the_results": {"notes": ["At Ir, a coarser mesh of k-points changes the gradient by 13%.", "By Löwdin's projections in our DFT code, Ir's d orbitals hold 8.09 electrons, and dxy + dx²−y² − (dxz + dyz)/2 − dz² is −0.04, with z along the axis of Vzz. These counts move charge from anions to cations, so they compare only between sites with like neighbours, and to about 0.03 electron. A positive imbalance makes Vzz more positive, but uneven p orbitals, which aren't counted, often outweigh it.", "The gradient at Ir is less sure than the known error says.", "The gradient at Ni1 and Ni2 is less sure than the known error says. In our repeats of gradients over 0.3 × 10²¹ V/m² that passed our other checks, our DFT code's and VASP's sizes differed by over a quarter at 17 of 48 sites of Ni, against 4% of the sites of most other elements.", "At Ni1 and Ni2, a coarser mesh of k-points may change the gradient by up to a quarter, or by 0.04 × 10²¹ V/m² where it is small.", "Where the asymmetry is near 1, Vzz's sign and axis say little."]}, "run_times": {"this_property": ["Our DFT code, r²SCAN single point with electric field gradients (9 atoms, 3,993 k-points, spin-polarised): 77 s on 16 vCPUs (Intel Xeon).", "Our DFT code, r²SCAN single point with electric field gradients on a coarser k-mesh as a check (9 atoms, 2,187 k-points, spin-polarised): 2.7 min on 4 vCPUs (Intel Xeon).", "Our DFT code, r²SCAN single point (9 atoms, 1,029 k-points, spin-polarised): 96 s on 4 vCPUs (AMD EPYC).", "Together these used 38 vCPU-minutes."]}}